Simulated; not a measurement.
{"property": "core-level binding energies and their shifts (XPS)", "surface": "Ir(111), with a quarter layer of O in fcc hollows (2×2)", "species": "SiF2 (silicon difluoride), adsorbed whole. Its Si is bonded to 1 Ir and 1 O of the surface. Within the slab 2 Ir–O bonds opened.", "structure_from": "r²SCAN+rVV10 in our DFT code relaxed it, after a search with a learned potential. It's the lowest structure found in which the adsorbate stays whole, and its reactions, which may lead lower, weren't searched for. In that functional it lies at -3.98 eV from the clean slab and the free adsorbate.", "slab": "The slab was cut from the bulk crystal, with 4 atomic layers. The lowest 2 are held at the bulk's places. Here its cell has 64 Ir, 4 O, Si and 2 F in all, on 1.02 nm², which makes 0.98 of the added species per nm².", "definition": "A binding energy is the energy that takes one electron out of that atom's core shell, with the other electrons relaxed and the nuclei held, as in the main line of an X-ray photoelectron spectrum (XPS). It counts from the Fermi level. For a shift from a gas, the clean face's work function is added. A shift is this line less the other, so that a positive one is a higher binding energy. Its initial-state part is the change in the depth of the shell's Kohn–Sham level without a hole, and its final-state part is the rest, which is negative where the hole is better screened. Satellites, multiplets and vibrations are left out.", "method": "Plane-wave PAW DFT in VASP 6.6.1, in r²SCAN, RPBE and PBEsol, all on that one structure, with a cutoff of 450 eV, real-space projectors, Gaussian smearing of 0.15 eV, a shifted 3×3 mesh, and the Coulomb kernel cut off across the vacuum. The PAW files are Ir, O, Si_GW and F. Each energy is the difference of two self-consistent total energies, with and without the hole (ΔSCF). The hole is spherical and has no spin, and the rest of the core is frozen. The runs have no spin. The electron goes to the Fermi level. Our own classical correction, for a charge and its mirror image with the calculated dipole, takes out the repulsion of the hole's periodic images. Charges are Bader's, from critic2, and count the hole's own. They're only a rough guide to a shift, since a hole makes its atom's basin swell, and the border between two atoms of one element moves easily. So a species' gain of Bader electrons overstates what the hole draws from the slab, most of all where its atom is bonded to the surface. A bond here is a distance within about 0.4 Å of the sum of two covalent radii.", "scale": "The calculation gives only differences, so each functional is made to match one measured line of each element, which no shift depends on: Si 2p3/2 at 107.1 eV in SiH4 gas (our estimate from the 107.3 eV that Ozaki et al., 2016 give for Si 2p, which we take for the doublet's centre); F 1s at 694.31 eV in HF gas (as given by Beach, 1985); Ir 4f7/2 at 60.8 eV from the Fermi level in iridium (as given by the X-Ray Data Booklet); O 1s at 539.9 eV in H2O gas (as given by Ozaki et al., 2016).", "known_errors": "Our lab check was on faces of metals, clean and with atoms or small molecules. r²SCAN missed 19 measured shifts of the substrate's own top atoms by 0.07 eV on average, or 20% of their mean size (RPBE by 0.06 eV and PBEsol by 0.06 eV), and by 0.1 at most, and had the right sign in 15 of the 15 of 0.2 eV or more. It missed 34 binding energies by 0.20 eV on average, or 0.05% (RPBE by 0.26 eV and PBEsol by 0.27 eV), and by 0.7 at most. In a change of those from one species or surface to another it missed by 0.29 eV, or 23% of the changes' mean size. That met our own marks. It had no case like this one, with such a species on this sort of substrate, so these values' errors may be larger. On the molecules by which we chose the PAW files, r²SCAN's shifts differed on average from those of all-electron PySCF, whose whole core relaxes, by 0.18 eV for Si (7%; 6 molecules; 0.11 eV in the final-state part alone), 0.03 eV for F (3%; 8 molecules; 0.01 eV in the final-state part alone) and 0.03 eV for O (2%; 8 molecules; 0.05 eV in the final-state part alone). No all-electron calculation has tested the frozen core of Ir. In tests on Al, Cu or Ru, a line moved by 0.02 eV on average and 0.07 at most with the holes twice as far apart, at the same coverage (6 holes, in PBEsol); by 0.01 eV on average and 0.02 at most with a finer k-mesh (6 holes, in PBEsol); by 0.04 eV on average and 0.14 at most with a cutoff of 600 eV and exact projectors (6 holes, in r²SCAN). At the top of a tall species the holes' distance moved one by 0.11 eV. No thicker slab of a metal was tested. No shift of a surface species from a free molecule was checked against measurements, and such a one also has the error of the face's vacuum level. The lines are for this coverage, and include the field of the species in the other cells. In three PBEsol tests outside metals, a quarter of the coverage moved a line by 0.14 to 0.37 eV, or 14 to 27% of the species' change to the vacuum level. A line also depends on its structure: bonds 0.02 Å shorter moved one molecule's Hf 4f by 0.22 eV.", "substrate": {"about": "Its own lines are of a hole in a supercell of 64 atoms of the bulk crystal, at the slab's calculated lattice. The scales' crystals have lattices of their own, so even a pure metal's line can differ a little from the one that sets its scale.", "binding_energy_eV": {"Ir 4f7/2": {"r²SCAN": 60.81, "RPBE": 60.81, "PBEsol": 60.81}}, "clean_face's_work_function_eV": {"r²SCAN": 5.71, "RPBE": 5.47, "PBEsol": 5.73}, "work_function_with_the_species_in_r²SCAN_eV": 6.4}, "lines": [{"line": "Si 2p3/2", "atom": "Si1", "which_is": "Si in SiF2, bonded to 2 F, and to O and Ir of the surface", "atoms_like_it_with_itself": 1, "bond_lengths_ang": {"F": [1.58, 1.59], "surface O": [1.63], "surface Ir": [2.36]}, "height_over_the_clean_face's_outermost_heavy_atom_ang": 1.0, "binding_energy_eV": {"r²SCAN": 100.52, "RPBE": 100.52, "PBEsol": 100.5}, "shifts": [{"from": "free SiF2's Si bonded to 2 F", "eV": {"r²SCAN": -3.97, "RPBE": -4.04, "PBEsol": -3.95}, "initial-state_part_in_r²SCAN_eV": -0.23, "final-state_part_in_r²SCAN_eV": -3.74}], "in_r²SCAN": {"bader_charge_without_and_with_the_hole_e": [2.91, 2.51], "species'_gain_of_bader_electrons_with_the_hole": 1.23, "correction_for_the_hole's_images_already_included_eV": -0.02}}, {"line": "F 1s", "atom": "F2", "which_is": "F in SiF2, bonded to Si", "atoms_like_it_with_itself": 2, "bond_lengths_ang": {"Si": [1.58]}, "height_over_the_clean_face's_outermost_heavy_atom_ang": 2.0, "binding_energy_eV": {"r²SCAN": 684.76, "RPBE": 684.79, "PBEsol": 684.81}, "shifts": [{"from": "free SiF2's F bonded to Si", "eV": {"r²SCAN": -2.74, "RPBE": -2.79, "PBEsol": -2.67}, "initial-state_part_in_r²SCAN_eV": -0.59, "final-state_part_in_r²SCAN_eV": -2.15}], "in_r²SCAN": {"bader_charge_without_and_with_the_hole_e": [-0.83, -0.04], "species'_gain_of_bader_electrons_with_the_hole": 0.62, "range_of_the_like_atoms'_initial-state_shifts_from_this_one_eV": [0.0, 0.08], "correction_for_the_hole's_images_already_included_eV": -0.12}}, {"line": "Ir 4f7/2", "atom": "Ir3", "which_is": "surface Ir bonded to 9 Ir, and to Si of the species", "atoms_like_it_with_itself": 1, "bond_lengths_ang": {"Ir": "2.71 to 2.76", "species Si": [2.36]}, "height_over_the_clean_face's_outermost_heavy_atom_ang": -1.2, "binding_energy_eV": {"r²SCAN": 60.26, "RPBE": 60.28, "PBEsol": 60.27}, "shifts": [{"from": "the substrate's own line", "eV": {"r²SCAN": -0.54, "RPBE": -0.53, "PBEsol": -0.54}, "initial-state_part_in_r²SCAN_eV": -0.73, "final-state_part_in_r²SCAN_eV": 0.19}], "in_r²SCAN": {"bader_charge_without_and_with_the_hole_e": [-0.57, -0.68], "correction_for_the_hole's_images_already_included_eV": 0.0}}, {"line": "O 1s", "atom": "O4", "which_is": "surface O bonded to Ir, and to Si of the species", "atoms_like_it_with_itself": 1, "bond_lengths_ang": {"Ir": [2.01], "species Si": [1.63]}, "height_over_the_clean_face's_outermost_heavy_atom_ang": 0.8, "binding_energy_eV": {"r²SCAN": 528.89, "RPBE": 529.0, "PBEsol": 529.16}, "in_r²SCAN": {"bader_charge_without_and_with_the_hole_e": [-1.24, -0.82], "correction_for_the_hole's_images_already_included_eV": -0.01}}], "agreement_of_the_functionals": {"shifts_whose_sign_they_agree_on": 3, "shifts_whose_sign_they_disagree_on": 0, "their_mean_span": "0.07 eV, or 3% of the shifts' mean size"}, "clean_face's_top_atoms'_binding_energies_in_r²SCAN_eV": ["O bonded to 3 Ir, 0.0 Å deep: 530.22", "Ir bonded to O and 9 Ir, 1.2 Å deep: 60.71", "Ir bonded to 9 Ir, 1.3 Å deep: 60.08", "Ir bonded to 12 Ir, 3.4 Å deep: 60.88"], "structure": {"about": "In Å, with z along the outward normal. The atoms with lines are numbered, and the rest of the species and the slab's nearest atoms follow.", "cell_ang": [[10.844, 0.0, 0.0], [-5.422, 9.391, 0.0], [0.0, 0.0, 20.0]], "atoms": ["Si1 0.00 0.00 0.00", "F2 1.23 0.09 0.99", "Ir3 0.56 -0.70 -2.18", "O4 -0.69 1.46 -0.21", "F -1.02 -0.97 0.74", "Ir -0.77 1.66 -2.21", "Ir -0.76 0.07 -4.42", "Ir -0.82 -3.05 -2.20", "Ir -2.16 -0.74 -2.28", "Ir 1.99 -3.02 -2.19", "Ir 3.29 -0.77 -2.19", "Ir 1.93 0.06 -4.43", "Ir 1.94 1.67 -2.21", "Ir 0.59 -2.28 -4.44", "O 3.33 0.84 -0.96", "O 0.60 -3.85 -0.97", "Ir 0.60 3.96 -2.21", "Ir -3.51 1.64 -2.28", "Ir -2.13 3.96 -2.26"]}, "run_times": ["the ground state of a slab in VASP, in PBEsol and then RPBE and then r²SCAN (71 atoms): 1,214 s on 16 vCPUs (AMD EPYC).", "a core hole of a slab in VASP, in PBEsol and then RPBE and then r²SCAN, 4 runs (71 atoms): 2,076 to 2,734 s each on 16 vCPUs (AMD EPYC, Intel Xeon)."]}